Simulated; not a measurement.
{"formula": "Gd2WO6", "space_group": "P2/c", "property": "band gap and magnetic moments under pressure", "method": {"name": "r²SCAN, from cells of slightly less and more volume with the shape and atoms relaxed, at 0 K", "program": "dft", "known_error": "In our tests of r²SCAN on nine mostly stiff crystals without moments, the gap's dE/d ln V was on average 1.0 eV from the measured one and its dE/dP 7 meV per GPa, though a soft crystal's error per GPa can be many times that, and those tests say nothing of a magnet's slopes."}, "notes": ["The slopes leave out spin–orbit coupling, which can change them.", "The remaining notes are on the crystal's structure and ground state.", "In a wide-gap oxide of Ti, V, Nb, Ta, Mo or W, the gap in r²SCAN is typically 0 to 15% below the measured edge of absorption, by our tests.", "r²SCAN can choose the wrong magnetic order, or give one to a crystal that really has none."], "caution": "Some of these results are doubtful; see the notes after them.", "structure": {"cell": {"a": 7.702, "b": 5.405, "c": 11.492, "beta": 104.12}, "sites": [["Gd", "2e", 0, 0.1825, 0.25], ["Gd", "2f", 0.5, 0.2363, 0.25], ["Gd", "4g", 0.2991, 0.3085, 0.9229], ["W", "4g", 0.2208, 0.248, 0.6128], ["O", "4g", 0.0069, 0.1414, 0.889], ["O", "4g", 0.1362, 0.3483, 0.4544], ["O", "4g", 0.2092, 0.4909, 0.2266], ["O", "4g", 0.2826, 0.0378, 0.7691], ["O", "4g", 0.3527, 0.0142, 0.0703], ["O", "4g", 0.4354, 0.4624, 0.6038]], "relaxed_in": "r²SCAN", "starting_structure": "a guess, made by putting other elements into another crystal's structure, and relaxing or resizing it with learned potentials"}, "values": {"gap_slope_with_pressure_meV_per_GPa": null, "gap_slope_with_log_volume_eV": null, "least_direct_gap_slope_with_log_volume_eV": null, "log_moment_slope_with_log_volume": 0.02, "hydrostatic_bulk_modulus_GPa": 156}, "ground_state": {"method": "r²SCAN", "program": "dft", "energy_above_hull_meV_per_atom": 0, "band_gap_eV": 3.52, "band_gap_with_spin_orbit_eV": 3.46, "magnetic_order": "antiferromagnetic", "kind_of_order_is_decided_in_this_method": false}, "notes_on_the_results": {"notes": ["With 2% less and more volume (steps of 0.02 in ln V), and the shape and atoms relaxed, in the same magnetic order, the pressure changes by +3.27 and −2.98 GPa, which is a bulk modulus of 156 GPa. Each 1% of volume changes a by 0.38%, b by 0.26% and c by 0.31%, and the angles too.", "The r²SCAN gap changes by −27 meV when squeezed and by +17 meV when stretched. Those make no single slope. The squeezed side alone gives a dE/d ln V of 1.36 eV and the stretched side 0.83, and neither counts as a result.", "The least direct gap changes by −31 meV when squeezed and by +20 meV when stretched. Those make no single slope. The squeezed side alone gives a dE/d ln V of 1.53 eV and the stretched side 1.02, and neither counts as a result.", "The integral of the spin density's size, which is 1.57 μB per atom, changes by −0.05% when squeezed and by +0.05% when stretched, so d ln m/d ln V is 0.02.", "The remaining notes are on the crystal's structure and ground state.", "The magnetic order is undecided, since the lowest states are too close to rank with confidence."]}, "run_times": {"this_property": ["r²SCAN relaxation in a fixed cell, 9 runs (36 atoms, 105 k-points, spin-polarised): from 2.8 min (3 steps) to 5.3 min (6 steps) on 16 vCPUs (AMD EPYC), summing to 36 min.", "r²SCAN single point with band energies, 3 runs (36 atoms, 105 k-points, bands at 34 k-points, spin-polarised): 86 s to 1.8 min each on 16 vCPUs (AMD EPYC), summing to 4.7 min.", "Together these used 11 vCPU-hours."]}}